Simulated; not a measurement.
{"material": "amorphous SiO₂/largely crystalline HfO₂ with an oxide layer of 50% Mg and 50% Sm", "family": "dipole layers between amorphous silica and largely crystalline hafnia", "design": {"dopant": "Mg", "codopant": "Sm", "share": 50}, "added_cations_1e14_per_cm2": {"Mg": 3.63, "Sm": 3.63}, "method": "Learned potentials made this structure. NEP89 quenched the two films, and PET-MAD relaxed them, and then, with every mass set to 25 u, melted the middle of the stack at 5000 K, held it at 3200 K for 4.5 ps, cooled it to 1400 K in 9 ps and then to 100 K, and relaxed it. r²SCAN in our DFT code at 500 eV (PAW, Γ point, dipole correction) then relaxed it for up to 12 steps, towards 0.12 eV/Å. Atoms tagged 0 stayed where the potentials put them, and those tagged 2 moved as one body. The undoped stacks' and crystalline oxides' values were calculated beforehand in our DFT code, with the same PAW files. A threshold shift is the vacuum step of a blank, which is the same stack with a layer of HfO₂, less this stack's. The learned potential is poor for open 4f shells, so it melted Y in place of Sm, and only the DFT relaxation tells the two apart. There Sm is trivalent, with its 4f electrons held in the core, so their levels are left out of the gap.", "check_against_measurements": "This method missed its check: for six elements, differences between mean shifts were 0.32 V off, where 0.25 was allowed and predicting no change gives 0.44. That supports a large change's direction, and not its size. The other quantities are unchecked. No measured shift was compared for Sm.", "limits": "There is no silicon channel, gate metal or fixed charge, and the layer was put at the interface by hand. The potentials have no explicit long-range electrostatics. PET-MAD's energies favour large dipoles more than r²SCAN's do, so it probably exaggerates differences between layers. The slab's free faces can set its gap. The melt's height is fixed by an assumed volume for each oxide, which the added thickness mostly repeats.", "note": "This is one small glass. Its step scatters from glass to glass by 0.6 to 1.2 V, depending on the layer, so only the mean of many is a prediction. A state's shares are as our DFT code divides it among the atoms, and another division would give other shares.", "caution": "Some of these results are doubtful; see the notes after them.", "zero_of_the_shifts": "The blank only adds HfO₂ to HfO₂, which should shift nothing, yet its vacuum step lies 0.26 ± 0.05 V from that of the stack with no layer, for an unknown cause. So the zero of these shifts is unsure by about that much, and those from the blank were mostly more negative than the measured ones.", "threshold_shift_of_all_cells_V": {"mean": -0.436, "standard_error": 0.072, "cells": 128, "mean_from_the_stack_with_no_layer": -0.172}, "r2SCAN": {"vacuum_step_hafnia_less_silica_eV": -0.502, "slab_gap_eV": 4.261, "highest_filled_state_shares": {"Si": 0.02, "O": 0.95, "Hf": 0.0, "Sm": 0.02, "Mg": 0.0}, "lowest_empty_state_shares": {"Si": 0.18, "O": 0.65, "Hf": 0.04, "Sm": 0.04, "Mg": 0.09}, "threshold_shift_V": -1.52, "largest_force_left_eV_per_angstrom": 0.05, "dopants": {"Mg": {"effective_coordination_number": 3.93, "oxygen_bond_angstrom": 2.006, "share_of_its_oxygens_on_Si": 0.56, "share_of_its_oxygens_on_Hf": 0.69}, "Sm": {"effective_coordination_number": 4.95, "oxygen_bond_angstrom": 2.307, "share_of_its_oxygens_on_Si": 0.74, "share_of_its_oxygens_on_Hf": 0.42}}, "Si_O_Si_bridges": 35, "oxygens_on_one_Si": 26, "O_O_bonds": 0}, "structure_from_the_learned_potentials": {"cell_angstrom": [10.5, 10.5, 29.0], "elements": "Si O Si O Si O Si Si O O O Si O Si O O O Si O O O O Si O Si O O O O Si O O O O O O Si Si Si Si Si O O O O O Si O O O O O O O O O Si O O O Si Si O O O Si O Si O O Si Si O O Hf Hf O O Hf O Hf O O O O Hf Hf O Hf O Hf O O Hf O O O O O Hf O Hf O O O O Hf O O O O Hf O O Hf O O Hf Hf O O Hf O Hf Hf O Hf O O O Hf O O O Hf O O O O O O Hf Hf O O O Sm Sm O Mg Mg O O O Sm O O Mg O O Mg Sm", "tags": "010100001111110111111101100110010010111010000111100000100001010011010010121221122121122112221112211121211111221211112211122212121221221222121222111111111111111111", "positions_angstrom": [[3.743, 9.258, 7.387], [3.91, 4.95, 9.942], [0.996, 9.025, 6.546], [5.178, 2.895, 11.198], [5.669, 6.847, 7.553], [3.729, 0.395, 7.601], [1.188, 6.043, 6.226], [9.689, 3.949, 5.995], [0.101, 0.842, 12.302], [1.139, 5.89, 16.355], [0.307, 3.347, 12.202], [8.735, 1.069, 9.415], [0.503, 4.664, 9.947], [1.426, 4.068, 11.167], [6.398, 7.084, 8.978], [6.033, 5.202, 16.378], [2.455, 7.899, 15.656], [7.025, 8.52, 17.57], [9.233, 2.29, 10.366], [8.807, 10.238, 10.299], [4.862, 7.313, 15.487], [1.852, 5.243, 12.187], [3.985, 4.706, 6.348], [6.562, 10.273, 11.667], [3.252, 0.809, 13.938], [5.349, 4.508, 5.422], [6.988, 3.467, 7.256], [8.339, 2.392, 12.707], [0.636, 6.725, 14.071], [10.188, 5.199, 8.661], [9.614, 4.097, 7.622], [6.742, 7.261, 18.641], [8.946, 6.193, 8.945], [3.477, 3.138, 6.586], [1.175, 9.101, 12.798], [4.702, 2.614, 8.668], [6.322, 6.59, 15.453], [0.389, 1.061, 19.0], [4.127, 3.381, 10.094], [4.295, 1.884, 7.283], [9.697, 2.161, 11.905], [2.595, 9.152, 6.238], [4.532, 5.652, 7.598], [8.241, 4.316, 5.29], [0.747, 9.041, 8.157], [2.514, 2.995, 10.599], [1.431, 10.422, 11.929], [7.921, 7.935, 10.827], [1.582, 7.489, 10.304], [8.18, 1.117, 6.251], [0.695, 7.567, 5.879], [9.844, 1.242, 8.261], [0.072, 10.287, 6.058], [0.232, 5.026, 5.409], [1.563, 10.175, 10.34], [2.716, 5.594, 5.823], [6.854, 4.629, 6.104], [5.634, 1.477, 6.471], [7.288, 1.22, 8.662], [6.84, 6.246, 14.018], [9.772, 1.103, 6.609], [7.917, 9.43, 11.471], [5.046, 8.304, 7.051], [3.22, 8.6, 8.78], [7.511, 5.375, 10.96], [7.666, 6.601, 9.958], [6.85, 6.189, 6.614], [1.695, 8.851, 9.452], [0.929, 5.877, 7.837], [10.278, 2.436, 5.811], [0.944, 7.315, 15.543], [7.044, 1.832, 7.166], [3.94, 6.456, 17.915], [3.038, 3.05, 21.698], [4.046, 9.054, 16.133], [1.789, 6.542, 23.284], [5.892, 4.796, 23.708], [7.096, 4.795, 19.52], [10.308, 8.73, 18.257], [0.643, 4.792, 23.71], [1.79, 3.044, 23.284], [4.316, 2.031, 13.948], [8.287, 3.043, 21.698], [4.105, 10.044, 14.488], [3.373, 4.467, 15.118], [9.701, 8.292, 22.18], [7.039, 3.044, 23.284], [1.648, 7.928, 18.813], [1.846, 1.57, 16.689], [0.645, 8.292, 23.704], [4.452, 8.296, 22.18], [5.566, 10.046, 21.894], [0.912, 10.139, 19.572], [0.186, 4.75, 17.854], [10.468, 8.475, 16.092], [0.645, 1.294, 23.707], [8.286, 6.547, 21.697], [9.531, 8.122, 20.055], [9.335, 4.258, 14.66], [2.94, 9.825, 19.545], [3.086, 4.797, 23.656], [8.223, 3.077, 19.543], [0.315, 6.54, 21.894], [7.268, 7.703, 16.177], [9.129, 1.213, 15.177], [9.608, 4.755, 19.949], [8.436, 6.478, 19.599], [4.732, 3.413, 18.053], [0.317, 3.044, 21.894], [3.036, 10.043, 21.696], [2.973, 10.092, 17.521], [9.702, 4.792, 22.181], [1.753, 4.854, 19.061], [4.107, 1.041, 19.734], [4.932, 3.277, 15.538], [3.835, 1.761, 16.508], [8.336, 1.298, 23.656], [1.788, 10.042, 23.281], [8.29, 2.822, 15.671], [6.508, 2.127, 16.539], [9.696, 6.557, 18.004], [9.702, 1.295, 22.18], [5.894, 1.294, 23.709], [7.038, 6.545, 23.283], [5.376, 1.377, 18.06], [3.087, 8.294, 23.654], [2.818, 6.533, 19.582], [3.086, 1.296, 23.649], [4.033, 8.263, 20.053], [8.333, 4.795, 23.652], [4.452, 4.795, 22.181], [0.999, 3.328, 16.424], [8.337, 8.295, 23.656], [8.286, 10.046, 21.699], [5.473, 5.229, 18.437], [5.566, 3.045, 21.895], [3.037, 6.545, 21.697], [5.895, 8.297, 23.707], [8.686, 9.342, 12.885], [0.313, 10.043, 21.894], [4.243, 4.954, 20.076], [4.454, 1.294, 22.178], [7.04, 10.044, 23.285], [5.566, 6.546, 21.893], [5.73, 9.579, 17.398], [2.809, 0.639, 12.388], [7.82, 4.727, 12.983], [6.147, 1.669, 12.552], [8.375, 9.28, 17.931], [1.332, 7.187, 12.284], [3.348, 6.117, 16.087], [1.648, 2.067, 18.806], [6.608, 3.325, 14.305], [0.15, 0.52, 17.467], [10.008, 9.984, 14.321], [9.695, 1.612, 19.912], [1.826, 0.905, 14.772], [3.05, 3.276, 19.624], [9.003, 3.439, 17.635], [6.827, 1.76, 19.278], [2.817, 6.276, 9.293], [1.061, 4.483, 14.386]]}, "structure_after_r2SCAN": {"cell_angstrom": [10.5, 10.5, 29.0], "elements": "Si O Si O Si O Si Si O O O Si O Si O O O Si O O O O Si O Si O O O O Si O O O O O O Si Si Si Si Si O O O O O Si O O O O O O O O O Si O O O Si Si O O O Si O Si O O Si Si O O Hf Hf O O Hf O Hf O O O O Hf Hf O Hf O Hf O O Hf O O O O O Hf O Hf O O O O Hf O O O O Hf O O Hf O O Hf Hf O O Hf O Hf Hf O Hf O O O Hf O O O Hf O O O O O O Hf Hf O O O Sm Sm O Mg Mg O O O Sm O O Mg O O Mg Sm", "tags": "010100001111110111111101100110010010111010000111100000100001010011010010121221122121122112221112211121211111221211112211122212121221221222121222111111111111111111", "positions_angstrom": [[3.743, 9.258, 7.387], [3.935, 4.916, 9.966], [0.996, 9.025, 6.546], [5.141, 2.832, 11.233], [5.669, 6.847, 7.553], [3.729, 0.395, 7.601], [1.188, 6.043, 6.226], [9.689, 3.949, 5.995], [0.023, 0.772, 12.291], [0.954, 5.777, 16.398], [0.252, 3.277, 12.184], [8.725, 1.032, 9.402], [0.476, 4.622, 9.939], [1.384, 4.013, 11.16], [6.398, 7.084, 8.978], [5.861, 5.091, 16.419], [2.251, 7.812, 15.695], [6.832, 8.394, 17.611], [9.22, 2.242, 10.356], [8.766, 10.18, 10.256], [4.657, 7.208, 15.555], [1.793, 5.197, 12.17], [3.985, 4.706, 6.348], [6.412, 10.102, 11.453], [3.09, 0.73, 14.002], [5.349, 4.508, 5.422], [6.988, 3.467, 7.256], [8.255, 2.271, 12.677], [0.478, 6.645, 14.08], [10.188, 5.199, 8.661], [9.614, 4.097, 7.622], [6.551, 7.139, 18.677], [8.946, 6.193, 8.945], [3.477, 3.138, 6.586], [1.06, 9.008, 12.77], [4.702, 2.614, 8.668], [6.112, 6.484, 15.498], [0.185, 0.922, 19.026], [4.118, 3.344, 10.11], [4.295, 1.884, 7.283], [9.631, 2.092, 11.9], [2.595, 9.152, 6.238], [4.532, 5.652, 7.598], [8.241, 4.316, 5.29], [0.747, 9.041, 8.157], [2.495, 2.966, 10.589], [1.339, 10.342, 11.936], [7.975, 7.836, 10.844], [1.583, 7.454, 10.299], [8.18, 1.117, 6.251], [0.695, 7.567, 5.879], [9.844, 1.242, 8.261], [0.072, 10.287, 6.058], [0.232, 5.026, 5.409], [1.524, 10.137, 10.346], [2.716, 5.594, 5.823], [6.854, 4.629, 6.104], [5.634, 1.477, 6.471], [7.288, 1.22, 8.662], [6.591, 6.165, 14.04], [9.772, 1.103, 6.609], [7.832, 9.362, 11.388], [5.046, 8.304, 7.051], [3.22, 8.6, 8.78], [7.418, 5.284, 10.852], [7.65, 6.548, 9.932], [6.85, 6.189, 6.614], [1.689, 8.821, 9.454], [0.929, 5.877, 7.837], [10.278, 2.436, 5.811], [0.756, 7.19, 15.579], [7.044, 1.832, 7.166], [3.757, 6.337, 17.974], [2.82, 2.911, 21.736], [3.849, 8.954, 16.179], [1.571, 6.402, 23.323], [5.674, 4.657, 23.746], [6.898, 4.663, 19.551], [10.103, 8.584, 18.315], [0.424, 4.653, 23.749], [1.572, 2.905, 23.323], [4.131, 1.965, 14.004], [8.069, 2.904, 21.737], [3.95, 9.96, 14.535], [3.218, 4.361, 15.22], [9.483, 8.153, 22.218], [6.821, 2.905, 23.323], [1.45, 7.792, 18.858], [1.679, 1.45, 16.756], [0.427, 8.153, 23.743], [4.234, 8.157, 22.218], [5.348, 9.906, 21.933], [0.702, 10.006, 19.616], [-0.008, 4.63, 17.906], [10.26, 8.312, 16.157], [0.426, 1.155, 23.746], [8.068, 6.408, 21.736], [9.318, 7.985, 20.096], [9.148, 4.167, 14.716], [2.73, 9.697, 19.598], [2.867, 4.658, 23.695], [8.025, 2.947, 19.59], [0.097, 6.401, 21.933], [7.077, 7.585, 16.212], [8.932, 1.165, 15.208], [9.411, 4.624, 19.992], [8.229, 6.339, 19.642], [4.546, 3.29, 18.058], [0.099, 2.905, 21.932], [2.818, 9.904, 21.735], [2.78, 9.975, 17.569], [9.484, 4.653, 22.22], [1.555, 4.727, 19.103], [3.908, 0.91, 19.774], [4.771, 3.165, 15.601], [3.656, 1.624, 16.545], [8.118, 1.158, 23.694], [1.57, 9.903, 23.32], [8.091, 2.753, 15.738], [6.322, 2.004, 16.594], [9.486, 6.425, 18.052], [9.484, 1.156, 22.219], [5.676, 1.155, 23.748], [6.82, 6.406, 23.322], [5.19, 1.235, 18.103], [2.868, 8.155, 23.693], [2.624, 6.407, 19.629], [2.868, 1.157, 23.688], [3.826, 8.134, 20.092], [8.115, 4.656, 23.691], [4.234, 4.656, 22.219], [0.825, 3.201, 16.509], [8.119, 8.156, 23.695], [8.068, 9.907, 21.737], [5.276, 5.094, 18.478], [5.347, 2.906, 21.934], [2.818, 6.406, 21.736], [5.676, 8.158, 23.746], [8.48, 9.382, 12.862], [0.095, 9.904, 21.933], [4.048, 4.816, 20.113], [4.236, 1.155, 22.217], [6.822, 9.906, 23.324], [5.347, 6.407, 21.932], [5.538, 9.453, 17.433], [2.706, 0.551, 12.436], [7.624, 4.64, 12.958], [6.025, 1.448, 12.59], [8.18, 9.162, 17.966], [1.239, 7.111, 12.288], [3.142, 6.017, 16.166], [1.456, 1.921, 18.863], [6.459, 3.194, 14.364], [-0.03, 0.386, 17.488], [9.859, 9.892, 14.389], [9.49, 1.471, 19.937], [1.649, 0.837, 14.801], [2.849, 3.147, 19.669], [8.806, 3.33, 17.688], [6.62, 1.648, 19.326], [2.867, 6.272, 9.348], [0.921, 4.329, 14.403]]}, "notes_on_the_results": {"known_limit": "Where our DFT code holds a lanthanide's 4f shell in the core, it uses pslibrary's PAW files with an added f projector. That projector was set by agreement with VASP, so a repeat in VASP isn't wholly independent. "}, "run_times": ["melt and quench of 2 cells with the learned potential PET-MAD, 64 runs (162 atoms): 2,073 to 5,385 s each on 4 vCPUs (AMD EPYC, Intel Xeon).", "r²SCAN relaxation in our DFT code, 128 runs (162 atoms): 126 to 837 s each on 16 vCPUs (AMD EPYC, Intel Xeon).", "HSE06 single point in our DFT code, 4 runs (162 atoms): 454 to 574 s each on 16 vCPUs (AMD EPYC)."]}